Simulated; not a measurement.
{"formula": "TlPbYBr6", "space_group": "P-31c", "property": "Bader charges", "method": {"name": "r²SCAN+rVV10, with Bader's analysis of the density", "program": "our DFT code", "known_error": "In our tests on over 100 crystals, our DFT code's and VASP's mean charges of an element differed by 0.01 e in the median, and by about 0.3 e at most, in perchlorates, where our DFT code's match a calculation with all the electrons."}, "notes": ["A Bader charge is not an oxidation state: in a salt it's usually smaller, and in an alloy it also counts how the atoms share the space.", "Our own script averages the atoms' charges, and gives any maximum of the density on a bond between two like atoms of a non-metal or metalloid to those atoms.", "The values leave out spin–orbit coupling.", "The remaining notes are on the crystal's structure and ground state.", "The gap of a halide in r²SCAN+rVV10 is typically 25 to 35% too narrow, by our tests.", "With spin–orbit coupling a gap in r²SCAN+rVV10 is usually too narrow, so it needn't be nearer the real one than the gap without."], "values": {"mean_charges_e": {"Tl": 0.73, "Pb": 1.22, "Y": 2.09, "Br": -0.67}, "mean_basin_volumes_Å3": {"Tl": 33.2, "Pb": 25.4, "Y": 14.8, "Br": 41.7}}, "structure": {"cell": {"a": 7.558, "c": 13.438}, "sites": [["Tl", "2b", 0, 0, 0], ["Pb", "2c", "1/3", "2/3", 0.25], ["Y", "2d", "2/3", "1/3", 0.25], ["Br", "12i", 0.022, 0.3781, 0.6283]], "relaxed_in": "r²SCAN+rVV10", "starting_structure": "a calculated one from the Alexandria database"}, "ground_state": {"method": "r²SCAN+rVV10", "program": "our DFT code", "energy_above_hull_meV_per_atom": 37, "magnetic_order": "none"}, "notes_on_the_results": {"notes": ["The basins leave out 3% of the cell, where the density is under 0.001 electrons per bohr³."]}, "run_times": {"this_property": ["Our DFT code, r²SCAN+rVV10 single point with Bader charges (18 atoms, 75 k-points): 9 s on 16 vCPUs (AMD EPYC)."]}}